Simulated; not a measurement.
{"material": "amorphous Hf₅₀Lu₂₈La₂₂ oxide", "nominal_atomic_percent": {"Hf": 18.18, "La": 8.0, "Lu": 10.18, "O": 63.64}, "how_its_cells_were_made": "The learned potential PET-MAD-S 1.6 cooled 6 melts of about 99 atoms (starting temperature 4400 to 4500 K) at 97 to 99 K/ps, with its pressure corrected to DFT's, to 45% of their starting temperature, and then to 300 K in a few ps. VASP, in r²SCAN+rVV10 without spin, then relaxed each glass's atoms and volume at 0 K. Springs kept the hot anions from pairing. So fast a quench leaves more disorder than a real glass has, and the composition may really crystallise or unmix.", "cells": 6, "density": {"method": "The volume that VASP's r²SCAN+rVV10 gave after the learned potential's quench.", "known_error": "It was 4% from the measured density (root mean square) in 45 oxide glasses and dense films.", "g_per_cm3": 8.59}, "thermal_conductivity": {"method": "Calculated by the harmonic theory of Allen and Feldman, in r²SCAN+rVV10 without spin, by our plane-wave PAW DFT code. That relaxed each cell's atoms again at its volume, to 0.003 eV/Å, and found its force constants by perturbation theory, at 500 eV and Γ. They were interpolated to 4×4×4 wavevectors, with the long-ranged forces of the Born charges. A mode's diffusivity sums its couplings to the others by the heat flux, and we gave that sum's delta function a Gaussian's standard deviation of 0.97 to 1 meV, which is four spacings of the lower half of the modes. The modes have Bose–Einstein statistics, and the structure is frozen at every temperature. Anharmonicity, the long free paths of sound waves, any electrons' heat and a film's interfaces are left out.", "known_error": "It usually reads low, and it failed its check on films. For about 55 bulk oxide glasses at room temperature, it gave a median 0.8 of the measured value, and 0.65 to 1.1 for eight in ten. About a quarter of those were measured as diffusivities, which we multiplied by our own heat capacities. For 19 oxide and nitride films the median was 0.8 too, but that range was 0.5 to 1.6, and it predicted the changes between one laboratory's films no better than assuming none. In–Zn and In–Ga–Zn oxides read 0.45 to 0.75, and no oxide of Hf or Zr could be checked. Other temperatures are nearly unchecked, and the cold values can be much lower still, as Si₃N₄'s was at 100 K.", "numerical_tests": "In tests on three to fourteen oxide cells each, other k-points, a higher cutoff or HSE06 moved the value at 300 K by under 2%. Twice the atoms moved Al₂O₃'s by 2%, and SiO₂'s by −1 ± 8%. VASP's force constants, with our own sum, agreed within 3% in two cells.", "at_300_k_w_per_m_k": 0.761, "its_standard_error_over_the_cells": 0.006, "by_cell_at_300_k_w_per_m_k": {"1": 0.758, "2": 0.773, "3": 0.754, "4": 0.77, "5": 0.778, "6": 0.736}, "thermal_diffusivity_at_300_k_mm2_per_s": 0.321, "by_temperature_w_per_m_k": {"100 K": 0.406, "150 K": 0.543, "200 K": 0.642, "250 K": 0.713, "300 K": 0.761, "400 K": 0.821, "500 K": 0.853, "600 K": 0.872}}, "minimum_thermal_conductivity": {"method": "Cahill and Pohl's formula, for comparison, with the speeds of sound from Voigt's averages of VASP's r²SCAN+rVV10 elastic constants. For those a learned potential proposed how the ions follow a strain.", "known_error": "For about 75 oxides and nitrides, the value at 300 K was a median 1.0 times the measured one, and 0.7 to 1.6 for eight in ten. Such cells' Young's moduli average about a fifth under the measured ones, so the speeds are probably a tenth low.", "longitudinal_and_transverse_speeds_km_per_s": [4.54, 2.33], "at_300_k_w_per_m_k": 0.81, "at_high_temperature_w_per_m_k": 0.89}, "thermodynamics": {"method": "Our harmonic sums over the same r²SCAN+rVV10 modes of our DFT code, at constant volume.", "known_error": "They weren't checked against measurements. They leave out anharmonicity, expansion, the glass transition and the configurational entropy.", "heat_capacity_j_per_g_k": {"100 K": 0.128, "150 K": 0.183, "200 K": 0.225, "250 K": 0.255, "300 K": 0.276, "400 K": 0.303, "500 K": 0.318, "600 K": 0.326}, "vibrational_entropy_at_300_k_j_per_k_and_mole_of_atoms": 22.8, "zero_point_energy_mev_per_atom": 60.5}, "vibrations": {"method": "Our sums over the same harmonic r²SCAN+rVV10 modes and Allen–Feldman diffusivities of our DFT code, with the cells pooled. A participation ratio is 1 where all atoms share a mode's energy equally.", "known_error": "They weren't checked against measurements. In four cells of various glasses, VASP's wavenumbers agreed within about 5 cm⁻¹ (root mean square). So small a cell describes the lowest band poorly, and overstates a localised mode's participation ratio.", "columns": ["per cent of the modes", "their mean diffusivity in mm²/s", "per cent of the conductivity at 300 K", "their mean participation ratio at Γ", "per cent of the infrared intensity at Γ, by the Born charges of every cell"], "by_wavenumber_per_cm": {"0 to 50": [2.6, 0.666, 6.8, 0.18, 0.2], "50 to 100": [10.8, 0.436, 18.2, 0.26, 1.2], "100 to 150": [11.9, 0.373, 17.0, 0.28, 2.2], "150 to 200": [9.8, 0.299, 10.9, 0.33, 4.1], "200 to 250": [8.0, 0.214, 6.1, 0.34, 8.5], "250 to 300": [6.8, 0.266, 6.1, 0.32, 15.3], "300 to 350": [6.9, 0.292, 6.5, 0.3, 17.3], "350 to 400": [7.1, 0.304, 6.5, 0.32, 15.9], "400 to 450": [7.3, 0.286, 5.9, 0.31, 11.3], "450 to 500": [6.8, 0.277, 4.9, 0.29, 8.4], "500 to 550": [6.2, 0.275, 4.0, 0.28, 5.6], "550 to 600": [5.1, 0.285, 3.2, 0.28, 3.9], "600 to 650": [3.7, 0.28, 2.0, 0.25, 2.3], "650 to 700": [3.2, 0.216, 1.2, 0.21, 1.7], "700 to 750": [2.4, 0.14, 0.5, 0.13, 1.1], "750 to 800": [1.3, 0.057, 0.1, 0.07, 0.6], "800 to 850": [0.3, 0.012, 0.0, 0.03, 0.2]}}, "dielectric_response": {"method": "Perturbation theory in r²SCAN+rVV10 by our DFT code, on a shifted 2×2×2 mesh, with the ions' part from the harmonic modes at Γ. One soft mode can dominate that part in a cell, so these are medians over every cell.", "known_error": "These weren't themselves checked against measurements. In 356 oxide cells both constants were a median 2% above those of a method in VASP, whose static constant erred by about 25% against measured oxides. That one was 1.6 to 1.8 times too high for five of nine films with much La or Zr, and only 0.4 to 0.6 of the four highest measured constants, those of Nb₂O₅, SrTa₂O₆, LaLuO₃ and a bismuth borate.", "electronic_dielectric_constant": 4.18, "static_dielectric_constant": 19.7, "mean_born_charges_e": {"Hf": 4.8, "La": 4.22, "Lu": 3.69, "O": -2.49}}, "run_times": ["r²SCAN+rVV10 relaxation, perturbation theory with a field and Allen–Feldman sums in our DFT code, 6 runs (99 atoms): 760 to 1,083 s each on 16 vCPUs (AMD EPYC)."]}